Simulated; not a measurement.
{"material": "amorphous SiO₂/largely crystalline HfO₂ with an oxide layer of 75% P and 25% Sr", "family": "dipole layers between amorphous silica and largely crystalline hafnia", "design": {"dopant": "Sr", "codopant": "P", "share": 75}, "added_cations_1e14_per_cm2": {"P": 5.44, "Sr": 1.81}, "method": "Learned potentials made this structure. NEP89 quenched the two films, and PET-MAD relaxed them, and then, with every mass set to 25 u, melted the middle of the stack at 5000 K, held it at 3200 K for 4.5 ps, cooled it to 1400 K in 9 ps and then to 100 K, and relaxed it. r²SCAN at 500 eV (PAW, Γ point, dipole correction) then relaxed it for up to 12 steps, towards 0.12 eV/Å. Atoms tagged 0 stayed where the potentials put them, and those tagged 2 moved as one body. The undoped stacks' and crystalline oxides' values were calculated beforehand in the DFT code, with the same PAW files. A threshold shift is the vacuum step of a blank, which is the same stack with a layer of HfO₂, less this stack's. In trials with P alone, no chain of bonds joined the silica to the hafnia in 3 of 16 cells. The shift of such a cell is that of two separate faces with the oxide between them, and not of a bonded gate stack.", "check_against_measurements": "This method missed its check: for six elements, differences between mean shifts were 0.32 V off, where 0.25 was allowed and predicting no change gives 0.44. That supports a large change's direction, and not its size. The other quantities are unchecked. No measured shift was compared for P. Measured with Sr alone, in other stacks: the most negative of five caps of unknown dose (Kirsch et al., Applied Physics Letters, 2008), whose shifts were 0.25 to 0.6 V in size (Sivasubramani et al., VLSI Symposium 2007).", "limits": "There is no silicon channel, gate metal or fixed charge, and the layer was put at the interface by hand. The potentials have no explicit long-range electrostatics. PET-MAD's energies favour large dipoles more than r²SCAN's do, so it probably exaggerates differences between layers. The slab's free faces can set its gap. The melt's height is fixed by an assumed volume for each oxide, which the added thickness mostly repeats.", "note": "This is one small glass. Its step scatters from glass to glass by 0.6 to 1.2 V, depending on the layer, so only the mean of many is a prediction. A state's shares are as the DFT code divides it among the atoms, and another division would give other shares.", "zero_of_the_shifts": "The blank only adds HfO₂ to HfO₂, which should shift nothing, yet its vacuum step lies 0.26 ± 0.05 V from that of the stack with no layer, for an unknown cause. So the zero of these shifts is unsure by about that much, and those from the blank were mostly more negative than the measured ones.", "threshold_shift_of_all_cells_V": {"mean": -0.526, "standard_error": 0.096, "cells": 126, "mean_from_the_stack_with_no_layer": -0.262}, "r2SCAN": {"vacuum_step_hafnia_less_silica_eV": -2.324, "slab_gap_eV": 3.465, "highest_filled_state_shares": {"Si": 0.01, "O": 0.94, "Hf": 0.0, "P": 0.04, "Sr": 0.01}, "lowest_empty_state_shares": {"Si": 0.0, "O": 0.4, "Hf": 0.6, "P": 0.0, "Sr": 0.0}, "threshold_shift_V": 0.906, "largest_force_left_eV_per_angstrom": 0.062, "dopants": {"P": {"effective_coordination_number": 3.86, "oxygen_bond_angstrom": 1.534, "share_of_its_oxygens_on_Si": 0.33, "share_of_its_oxygens_on_Hf": 0.42}, "Sr": {"effective_coordination_number": 5.62, "oxygen_bond_angstrom": 2.554, "share_of_its_oxygens_on_Si": 0.33, "share_of_its_oxygens_on_Hf": 0.22}}, "Si_O_Si_bridges": 43, "oxygens_on_one_Si": 11, "O_O_bonds": 0}, "structure_from_the_learned_potentials": {"cell_angstrom": [10.5, 10.5, 30.0], "elements": "Si O O Si Si Si Si O O Si Si O Si O O O O O O Si O O Si O O O O Si O Si O Si O O O O O O Si O O O Si O Si O Si Si O Si O Si Si O O Si O O O O O O O Si O Si O O O O O O O O O Hf Hf Hf O O O Hf O Hf O Hf O Hf Hf Hf O O O Hf O O Hf Hf O O Hf Hf O O O Hf O O Hf O O Hf O O O O O Hf Hf O O Hf O O Hf O O Hf Hf O O O O O O O O O O O Hf O O O O P O O O O O O O Sr O O P P P P O O O O O O Sr O P", "tags": "0001100000110101011101100110010111110111010011111000110111100100101010101212122222122221221121121121212111221112112121221122122221112112112111221111111111111111111111111", "positions_angstrom": [[0.76, 0.581, 5.924], [4.452, 4.374, 8.089], [8.65, 3.185, 6.813], [3.945, 3.604, 12.175], [9.636, 5.189, 10.464], [4.683, 7.5, 6.623], [5.706, 1.906, 6.016], [0.191, 9.733, 6.63], [2.17, 0.05, 5.271], [8.631, 1.666, 6.223], [7.1, 6.854, 10.873], [4.369, 7.915, 10.442], [9.533, 9.768, 7.773], [9.476, 6.263, 15.34], [4.379, 6.017, 6.01], [10.218, 6.798, 9.811], [1.183, 1.844, 6.849], [2.119, 0.294, 11.369], [0.711, 5.018, 11.241], [9.544, 2.552, 12.319], [5.341, 3.475, 5.751], [4.782, 10.188, 11.663], [5.868, 5.6, 13.401], [3.704, 10.429, 7.526], [3.813, 7.754, 7.979], [6.842, 8.47, 11.099], [2.81, 5.862, 9.494], [9.352, 4.511, 7.416], [2.787, 3.875, 6.113], [0.435, 6.669, 14.877], [4.206, 8.718, 5.632], [7.882, 6.373, 15.245], [10.238, 9.586, 9.202], [7.379, 5.398, 14.024], [0.445, 3.286, 13.087], [5.655, 9.989, 9.231], [7.197, 1.58, 5.473], [5.072, 6.267, 14.638], [3.272, 4.344, 9.206], [5.974, 6.213, 11.904], [8.646, 0.603, 7.466], [3.957, 3.893, 10.606], [1.56, 3.396, 7.06], [2.054, 3.38, 8.605], [3.212, 7.427, 9.418], [0.79, 5.761, 13.576], [0.311, 8.279, 10.035], [3.639, 0.783, 11.324], [1.892, 8.278, 9.676], [7.62, 7.162, 7.772], [9.89, 1.242, 5.23], [4.726, 0.668, 8.556], [5.436, 9.13, 10.61], [3.847, 2.012, 12.388], [8.622, 8.436, 7.769], [0.629, 10.475, 11.918], [8.448, 6.07, 11.264], [3.938, 1.329, 9.803], [5.2, 4.088, 13.098], [9.582, 4.357, 9.012], [0.354, 4.46, 6.781], [3.451, 7.519, 16.621], [4.675, 0.869, 5.296], [4.265, 4.461, 6.465], [9.107, 3.725, 11.326], [3.661, 10.243, 5.901], [7.005, 6.722, 9.238], [8.454, 5.859, 7.187], [0.597, 8.219, 14.578], [5.608, 1.663, 7.633], [8.621, 2.085, 13.524], [6.298, 7.531, 6.884], [2.303, 5.241, 20.788], [6.528, 1.554, 24.767], [7.431, 1.668, 20.944], [5.089, 1.553, 23.242], [6.018, 1.558, 19.368], [10.345, 5.048, 23.238], [6.202, 10.302, 22.955], [8.972, 5.047, 24.706], [3.676, 6.808, 22.762], [10.34, 1.553, 23.239], [4.73, 10.396, 19.101], [5.087, 8.554, 23.247], [3.674, 10.306, 22.759], [7.675, 10.302, 24.34], [8.934, 3.293, 22.754], [3.808, 6.696, 20.565], [7.678, 6.801, 24.34], [7.678, 3.298, 24.338], [9.99, 10.259, 19.226], [9.595, 4.265, 18.491], [3.716, 8.558, 24.72], [0.806, 5.105, 19.441], [5.609, 2.178, 17.248], [8.928, 6.803, 22.755], [3.411, 10.28, 20.637], [8.584, 10.351, 20.612], [1.276, 8.553, 24.767], [10.099, 4.908, 21.102], [2.425, 6.803, 24.344], [8.514, 3.417, 20.714], [6.211, 3.301, 22.946], [10.004, 1.668, 20.959], [1.456, 10.246, 15.81], [3.288, 3.363, 20.722], [0.961, 3.301, 22.947], [6.533, 5.049, 24.767], [0.854, 1.416, 19.432], [7.223, 10.462, 19.075], [5.001, 6.98, 18.852], [2.427, 3.301, 24.341], [2.375, 8.29, 20.546], [1.999, 10.324, 19.144], [0.954, 6.803, 22.954], [4.882, 8.561, 21.023], [0.952, 10.304, 22.953], [8.722, 6.75, 20.707], [2.423, 10.304, 24.343], [8.968, 8.553, 24.71], [7.566, 8.343, 20.325], [5.97, 8.779, 19.128], [3.718, 1.553, 24.716], [3.683, 3.299, 22.758], [5.224, 6.432, 16.681], [6.203, 6.804, 22.956], [1.281, 5.05, 24.767], [10.339, 8.554, 23.24], [5.094, 5.05, 23.243], [4.691, 4.539, 16.99], [1.634, 3.292, 19.309], [9.999, 8.606, 21.167], [8.924, 10.304, 22.753], [4.746, 4.993, 21.153], [4.807, 1.563, 21.07], [6.528, 8.552, 24.77], [4.446, 3.134, 19.052], [8.484, 3.113, 16.341], [1.275, 1.556, 24.768], [7.578, 5.133, 20.604], [0.722, 8.672, 19.436], [2.298, 1.526, 20.957], [3.721, 5.052, 24.712], [8.968, 1.548, 24.712], [3.075, 2.586, 16.921], [8.975, 3.045, 17.749], [0.183, 8.964, 11.526], [8.635, 9.382, 16.629], [6.234, 8.532, 17.016], [10.17, 1.23, 11.557], [6.783, 10.379, 15.271], [7.166, 5.977, 16.617], [2.634, 4.409, 12.774], [9.782, 0.816, 15.541], [7.821, 2.74, 18.774], [7.455, 7.948, 14.919], [7.306, 9.153, 15.972], [1.594, 9.52, 14.513], [2.124, 7.058, 17.142], [1.109, 4.59, 12.643], [10.17, 6.843, 19.295], [1.168, 8.166, 17.505], [10.077, 1.96, 17.821], [1.449, 6.148, 16.056], [2.304, 6.154, 18.394], [2.85, 9.154, 13.854], [6.593, 2.28, 14.794], [0.643, 10.453, 13.561], [4.353, 3.084, 17.442]]}, "structure_after_r2SCAN": {"cell_angstrom": [10.5, 10.5, 30.0], "elements": "Si O O Si Si Si Si O O Si Si O Si O O O O O O Si O O Si O O O O Si O Si O Si O O O O O O Si O O O Si O Si O Si Si O Si O Si Si O O Si O O O O O O O Si O Si O O O O O O O O O Hf Hf Hf O O O Hf O Hf O Hf O Hf Hf Hf O O O Hf O O Hf Hf O O Hf Hf O O O Hf O O Hf O O Hf O O O O O Hf Hf O O Hf O O Hf O O Hf Hf O O O O O O O O O O O Hf O O O O P O O O O O O O Sr O O P P P P O O O O O O Sr O P", "tags": "0001100000110101011101100110010111110111010011111000110111100100101010101212122222122221221121121121212111221112112121221122122221112112112111221111111111111111111111111", "positions_angstrom": [[0.76, 0.581, 5.924], [4.452, 4.374, 8.089], [8.65, 3.185, 6.813], [3.915, 3.566, 12.152], [9.635, 5.194, 10.445], [4.683, 7.5, 6.623], [5.706, 1.906, 6.016], [0.191, 9.733, 6.63], [2.17, 0.05, 5.271], [8.631, 1.666, 6.223], [7.126, 6.857, 10.839], [4.379, 7.916, 10.441], [9.533, 9.768, 7.773], [9.482, 6.299, 15.19], [4.379, 6.017, 6.01], [10.253, 6.804, 9.822], [1.183, 1.844, 6.849], [2.139, 0.3, 11.416], [0.715, 4.934, 11.19], [9.466, 2.561, 12.258], [5.341, 3.475, 5.751], [4.811, 10.163, 11.68], [5.866, 5.594, 13.284], [3.704, 10.429, 7.526], [3.813, 7.754, 7.979], [6.861, 8.466, 11.093], [2.817, 5.869, 9.507], [9.352, 4.511, 7.416], [2.787, 3.875, 6.113], [0.46, 6.69, 14.77], [4.206, 8.718, 5.632], [7.886, 6.355, 15.101], [10.244, 9.59, 9.199], [7.374, 5.391, 13.89], [0.29, 3.336, 13.13], [5.66, 9.988, 9.228], [7.197, 1.58, 5.473], [5.06, 6.325, 14.472], [3.262, 4.351, 9.194], [5.966, 6.169, 11.785], [8.646, 0.603, 7.466], [3.918, 3.863, 10.596], [1.56, 3.396, 7.06], [2.054, 3.38, 8.605], [3.22, 7.432, 9.418], [0.836, 5.808, 13.463], [0.328, 8.292, 10.036], [3.666, 0.753, 11.337], [1.912, 8.297, 9.694], [7.62, 7.162, 7.772], [9.89, 1.242, 5.23], [4.726, 0.668, 8.556], [5.455, 9.123, 10.599], [3.938, 1.975, 12.403], [8.622, 8.436, 7.769], [0.628, 10.505, 11.912], [8.481, 6.112, 11.26], [3.937, 1.304, 9.816], [5.166, 4.094, 13.051], [9.582, 4.357, 9.012], [0.354, 4.46, 6.781], [3.396, 7.492, 16.428], [4.675, 0.869, 5.296], [4.265, 4.461, 6.465], [9.046, 3.748, 11.288], [3.661, 10.243, 5.901], [7.01, 6.714, 9.222], [8.454, 5.859, 7.187], [0.766, 8.224, 14.519], [5.608, 1.663, 7.633], [8.465, 2.03, 13.368], [6.298, 7.531, 6.884], [1.984, 5.243, 20.572], [6.222, 1.606, 24.446], [7.14, 1.726, 20.621], [4.784, 1.605, 22.92], [5.726, 1.59, 19.04], [10.039, 5.1, 22.916], [5.896, 10.354, 22.633], [8.667, 5.099, 24.384], [3.37, 6.86, 22.44], [10.034, 1.604, 22.917], [4.453, 10.419, 18.803], [4.781, 8.606, 22.926], [3.368, 10.358, 22.438], [7.369, 10.353, 24.018], [8.628, 3.344, 22.432], [3.506, 6.721, 20.23], [7.372, 6.852, 24.018], [7.372, 3.349, 24.016], [9.718, 10.33, 18.945], [9.282, 4.276, 18.313], [3.41, 8.61, 24.398], [0.56, 5.152, 19.174], [5.327, 2.141, 16.915], [8.622, 6.854, 22.433], [3.118, 10.326, 20.318], [8.301, 10.426, 20.303], [0.97, 8.605, 24.445], [9.813, 4.977, 20.794], [2.119, 6.854, 24.022], [8.223, 3.492, 20.374], [5.905, 3.353, 22.625], [9.713, 1.745, 20.652], [1.127, 10.343, 15.885], [3.008, 3.395, 20.398], [0.655, 3.352, 22.625], [6.228, 5.101, 24.446], [0.565, 1.484, 19.13], [6.953, 10.506, 18.764], [4.852, 6.994, 18.618], [2.121, 3.352, 24.019], [2.086, 8.357, 20.237], [1.716, 10.398, 18.841], [0.648, 6.854, 22.632], [4.582, 8.606, 20.723], [0.646, 10.355, 22.632], [8.468, 6.808, 20.381], [2.117, 10.356, 24.022], [8.662, 8.604, 24.388], [7.301, 8.419, 20.085], [5.714, 8.822, 18.888], [3.412, 1.605, 24.394], [3.377, 3.351, 22.436], [5.204, 6.441, 16.489], [5.897, 6.855, 22.634], [0.975, 5.102, 24.445], [10.033, 8.605, 22.918], [4.788, 5.102, 22.921], [4.625, 4.568, 16.752], [1.38, 3.347, 18.955], [9.737, 8.642, 20.846], [8.618, 10.355, 22.431], [4.446, 5.03, 20.813], [4.508, 1.622, 20.752], [6.222, 8.604, 24.448], [4.14, 3.113, 18.703], [8.207, 3.231, 16.057], [0.97, 1.608, 24.446], [7.299, 5.211, 20.303], [0.448, 8.741, 19.108], [1.994, 1.58, 20.655], [3.416, 5.103, 24.39], [8.662, 1.599, 24.391], [2.86, 2.781, 16.466], [8.654, 3.115, 17.468], [0.188, 8.993, 11.524], [8.629, 9.145, 16.615], [6.137, 8.514, 16.81], [10.201, 1.277, 11.522], [6.966, 10.368, 15.213], [7.152, 5.996, 16.479], [2.564, 4.26, 12.778], [9.473, 0.788, 15.362], [7.469, 2.806, 18.452], [7.443, 7.927, 14.759], [7.332, 9.058, 15.878], [1.53, 9.686, 14.606], [2.096, 7.028, 16.992], [1.061, 4.552, 12.615], [9.942, 6.884, 18.973], [1.13, 8.134, 17.299], [9.736, 2.015, 17.558], [1.398, 6.06, 15.979], [2.26, 6.18, 18.296], [2.905, 9.56, 14.123], [6.328, 2.1, 14.473], [0.583, 10.492, 13.556], [4.136, 3.134, 17.09]]}, "run_times": ["melt and quench of 2 cells with the learned potential PET-MAD, 64 runs (169 atoms): 3,320 to 8,867 s each on 4 vCPUs (AMD EPYC).", "r²SCAN relaxation, 127 runs (169 atoms): 142 to 1,340 s each on 16 vCPUs (AMD EPYC, Intel Xeon).", "HSE06 single point, 4 runs (169 atoms): 420 to 1,516 s each on 16 vCPUs (AMD EPYC, Intel Xeon)."]}